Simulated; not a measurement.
{"formula": "Li2PbO3", "space_group": "C2/c", "property": "electronic permittivity and Born charges", "method": {"name": "HSE06 perturbation theory, with the ions held, on the structure from r²SCAN", "program": "dft", "known_error": "In our tests of HSE06 on 19 crystals without moments, the electronic permittivity was typically 2% from the measured one, and at worst 35% too low."}, "notes": ["The indices and the reflectance, at normal incidence, hold well below the gap and above the vibrations, and the polarisability is by Clausius and Mossotti's relation. A single permittivity is a mean over directions, and the single index and the reflectance follow from the mean electronic permittivity. The principal indices are listed lowest first, and the birefringence is their spread.", "Tensors have x along a and y in the plane of a and b, and a Born tensor is that of the atom at its site's listed position, with a row for each direction of the field. An element's sites are numbered in the structure's order.", "The structure's stability wasn't tested in HSE06.", "The values leave out spin–orbit coupling.", "The remaining notes are on the crystal's structure and ground state.", "The gap in r²SCAN is typically 20 to 30% too narrow, by our tests."], "values": {"electronic_permittivity": 4.05, "refractive_index": 2.01, "principal_refractive_indices": [1.881, 2.073, 2.076], "birefringence": 0.195, "reflectance_below_the_gap": 0.113, "electronic_polarisability_Å3_per_formula_unit": 7.82, "electronic_permittivity_tensor": [[4.3, 0, -0.01], [0, 4.31, 0], [-0.01, 0, 3.54]], "born_charges_e": [{"site": "Li1", "mean": 1.28, "tensor": [[1.24, 0.16, 0.03], [0.16, 1.05, -0.06], [0.01, -0.01, 1.54]]}, {"site": "Li2", "mean": 1.04, "tensor": [[1.25, 0, 0.01], [0, 1.24, 0], [0, 0, 0.63]]}, {"site": "Li3", "mean": 1.28, "tensor": [[1.1, 0.09, -0.02], [0.09, 1.2, -0.02], [0, 0, 1.54]]}, {"site": "Pb1", "mean": 3.86, "tensor": [[4.45, 0, 0.03], [0, 4.46, 0], [-0.02, 0, 2.69]]}, {"site": "Pb2", "mean": 3.86, "tensor": [[4.44, 0, -0.03], [0, 4.46, 0], [0.01, 0, 2.69]]}, {"site": "O1", "mean": -2.08, "tensor": [[-1.77, 0.04, 0.12], [-0.01, -2.74, -0.02], [0.26, 0, -1.75]]}, {"site": "O2", "mean": -2.13, "tensor": [[-2.52, -0.41, -0.08], [-0.41, -2.05, 0.12], [-0.14, 0.24, -1.83]]}, {"site": "O3", "mean": -2.09, "tensor": [[-2.5, -0.41, -0.05], [-0.46, -2.02, 0.09], [-0.13, 0.21, -1.74]]}]}, "structure": {"cell": {"a": 5.478, "b": 9.491, "c": 10.162, "beta": 100.23}, "sites": [["Li", "4c", 0.25, 0.25, 0], ["Li", "4e", 0, 0.5849, 0.25], ["Li", "8f", 0.2286, 0.4245, 0.4988], ["Pb", "4e", 0, 0.2488, 0.25], ["Pb", "4e", 0, 0.9162, 0.25], ["O", "8f", 0.121, 0.0819, 0.1287], ["O", "8f", 0.1292, 0.4109, 0.1249], ["O", "8f", 0.131, 0.2463, 0.6285]], "relaxed_in": "r²SCAN", "starting_structure": "a calculated one from the Open Quantum Materials Database"}, "ground_state": {"method": "r²SCAN", "program": "dft", "energy_above_hull_meV_per_atom": 9, "magnetic_order": "none"}, "notes_on_the_results": {"notes": ["The remaining notes are on the crystal's structure and ground state.", "The crystal lies 9 meV per atom above another structure of this formula, one from the Materials Project in space group C2/c too but with its atoms arranged differently."]}, "run_times": {"this_property": ["HSE06 single point (24 atoms, 24 k-points): 19 s on 16 vCPUs (Intel Xeon).", "HSE06 DFPT permittivity and Born charges with their ground state (24 atoms, 24 k-points, further k-points of its own for the field's response): 2.2 min on 16 vCPUs (Intel Xeon).", "Together these used 41 vCPU-minutes."]}}